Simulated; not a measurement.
{"formula": "Cs2AgSbBr6", "space_group": "Fm-3m", "property": "orbital make-up of the electronic states", "method": {"name": "r²SCAN+rVV10, with Löwdin's projections of the states", "program": "our DFT code", "known_error": "In our tests on 61 crystals, our DFT code and VASP agreed within 0.05 eV on a centre and 1 point on a share nine times in ten, but another choice of orbitals often changes a share by 10 to 60% of itself, and typically moves a centre by 0.1 eV, or by 0.3 for an early metal's d and 0.7 for a metal's p."}, "notes": ["Our DFT code projects the states on free atoms' orbitals, made orthogonal by Löwdin's method, and our own script averages over energy, so counts and shares are approximate.", "A shell's centre is the mean energy of the middle 80% of its filled states, over all its element's atoms, and its marks are the means around their 10% and 90% points. Its count includes its share of the bonds, so a formally empty shell has one too.", "Energies are from the valence-band top, and states are counted down to −12 eV, or −17 for Cs 5p, Sb 5s, Sb 5p and Br 4p. A shell may have gaps between its marks, so its centre is a mean and needn't be a level. Weight in a distant band can pull a mark far out, and the centre too.", "The shares of the highest filled and the lowest empty state are means over any states that are degenerate with them. Those within 0.3 eV can differ, since a flatter band nearby can outweigh that state.", "The rest of the states lies in shells that aren't named, such as most elements' outer s, or in no orbital, as between the atoms. At the lowest empty state it is so large that the named shells are a poor description. Most metals' empty p shells aren't projected on, so their neighbours' counts and shares take in part of that weight.", "The empty d shell of Cs isn't projected on, so the other atoms' shares take in part of that weight.", "These states are calculated without spin–orbit coupling, which would split Br 4p, Cs 5p and Sb 5p.", "The remaining notes are on the crystal's structure and ground state.", "r²SCAN+rVV10 puts Cu's and Ag's filled d levels too high, so such a compound's gap is typically 1 to 2 eV too narrow, and can close."], "structure": {"cell": {"a": 11.132}, "sites": [["Cs", "8c", 0.25, 0.25, 0.25], ["Ag", "4a", 0, 0, 0], ["Sb", "4b", 0.5, 0.5, 0.5], ["Br", "24e", 0.2496, 0, 0]], "relaxed_in": "r²SCAN+rVV10", "starting_structure": "a calculated one from the Materials Project"}, "values": {"filled_shells": {"Cs 5p": {"electrons_per_atom": 6.0, "centre_eV": -8.18, "lower_mark_eV": -8.2, "upper_mark_eV": -8.1}, "Ag 4d": {"electrons_per_atom": 9.9, "centre_eV": -3.32, "lower_mark_eV": -4.5, "upper_mark_eV": -1.8}, "Sb 5s": {"electrons_per_atom": 1.9, "centre_eV": -8.42, "lower_mark_eV": -12.4, "upper_mark_eV": -1.2}, "Sb 5p": {"electrons_per_atom": 2.2, "centre_eV": null, "lower_mark_eV": null, "upper_mark_eV": -2.3}, "Br 4p": {"electrons_per_atom": 5.5, "centre_eV": -2.83, "lower_mark_eV": -4.9, "upper_mark_eV": -1.8}}, "shares_within_0.3_eV_of_the_valence_band_top_percent": {"Br 4p": 64, "Ag 4d": 18, "Sb 5s": 15, "Sb 5p": 1, "the rest": 2}, "shares_within_0.3_eV_of_the_conduction_band_bottom_percent": {"Sb 5p": 52, "Br 4p": 10, "the rest": 37}, "shares_of_the_highest_filled_state_percent": {"Br 4p": 64, "Ag 4d": 20, "Sb 5s": 15, "the rest": 2}, "shares_of_the_lowest_empty_state_percent": {"Sb 5p": 53, "Br 4p": 6, "the rest": 40}}, "ground_state": {"method": "r²SCAN+rVV10", "program": "our DFT code", "energy_above_hull_meV_per_atom": 0, "magnetic_order": "none"}, "notes_on_the_results": {"notes": ["Part of Sb 5p lies far down, among the s bands, which pull its lower mark down to −13.9 eV, and can pull its centre too, which comes out at −5.46 eV, so neither is given as a value.", "The highest energy at which Cs 5p holds most of the states is −8.11 eV, and the next band begins 2.50 eV above that."]}, "run_times": {"this_property": ["Our DFT code, r²SCAN+rVV10 single point with density of states (10 atoms, 4×4×4 k-mesh, 9×9×9 k-mesh for the density of states): 18 s on 16 vCPUs (Intel Xeon)."]}}